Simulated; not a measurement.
{"material": "amorphous SiO₂/largely crystalline HfO₂ with an oxide layer of 50% Dy and 50% Nd", "family": "dipole layers between amorphous silica and largely crystalline hafnia", "design": {"dopant": "Dy", "codopant": "Nd", "share": 50}, "added_cations_1e14_per_cm2": {"Dy": 3.63, "Nd": 3.63}, "method": "Learned potentials made this structure. NEP89 quenched the two films, and PET-MAD relaxed them, and then, with every mass set to 25 u, melted the middle of the stack at 5000 K, held it at 3200 K for 4.5 ps, cooled it to 1400 K in 9 ps and then to 100 K, and relaxed it. r²SCAN in our DFT code at 500 eV (PAW, Γ point, dipole correction) then relaxed it for up to 12 steps, towards 0.12 eV/Å. Atoms tagged 0 stayed where the potentials put them, and those tagged 2 moved as one body. The undoped stacks' and crystalline oxides' values were calculated beforehand in our DFT code, with the same PAW files. A threshold shift is the vacuum step of a blank, which is the same stack with a layer of HfO₂, less this stack's. The learned potential is poor for open 4f shells, so it melted Y in place of Dy, and only the DFT relaxation tells the two apart. There Dy is trivalent, with its 4f electrons held in the core, so their levels are left out of the gap. The learned potential is poor for open 4f shells, so it melted La in place of Nd, and only the DFT relaxation tells the two apart. There Nd is trivalent, with its 4f electrons held in the core, so their levels are left out of the gap.", "check_against_measurements": "This method missed its check: for six elements, differences between mean shifts were 0.32 V off, where 0.25 was allowed and predicting no change gives 0.44. That supports a large change's direction, and not its size. The other quantities are unchecked. Measured with Dy alone, in other stacks: about −0.25 V from a 1 nm cap, of which an unknown share reached the interface (Van Elshocht et al., Journal of Vacuum Science and Technology B 27, 209, 2009). No measured shift was compared for Nd.", "limits": "There is no silicon channel, gate metal or fixed charge, and the layer was put at the interface by hand. The potentials have no explicit long-range electrostatics. PET-MAD's energies favour large dipoles more than r²SCAN's do, so it probably exaggerates differences between layers. The slab's free faces can set its gap. The melt's height is fixed by an assumed volume for each oxide, which the added thickness mostly repeats.", "note": "This is one small glass. Its step scatters from glass to glass by 0.6 to 1.2 V, depending on the layer, so only the mean of many is a prediction. A state's shares are as our DFT code divides it among the atoms, and another division would give other shares.", "caution": "Some of these results are doubtful; see the notes after them.", "zero_of_the_shifts": "The blank only adds HfO₂ to HfO₂, which should shift nothing, yet its vacuum step lies 0.26 ± 0.05 V from that of the stack with no layer, for an unknown cause. So the zero of these shifts is unsure by about that much, and those from the blank were mostly more negative than the measured ones.", "threshold_shift_of_all_cells_V": {"mean": -0.592, "standard_error": 0.069, "cells": 128, "mean_from_the_stack_with_no_layer": -0.327}, "r2SCAN": {"vacuum_step_hafnia_less_silica_eV": -1.524, "slab_gap_eV": 4.009, "highest_filled_state_shares": {"O": 0.94, "Si": 0.0, "Hf": 0.05, "Nd": 0.0, "Dy": 0.0}, "lowest_empty_state_shares": {"O": 0.4, "Si": 0.0, "Hf": 0.59, "Nd": 0.01, "Dy": 0.0}, "threshold_shift_V": -0.165, "largest_force_left_eV_per_angstrom": 0.092, "dopants": {"Dy": {"effective_coordination_number": 5.43, "oxygen_bond_angstrom": 2.277, "share_of_its_oxygens_on_Si": 0.52, "share_of_its_oxygens_on_Hf": 0.43}, "Nd": {"effective_coordination_number": 5.37, "oxygen_bond_angstrom": 2.408, "share_of_its_oxygens_on_Si": 0.5, "share_of_its_oxygens_on_Hf": 0.5}}, "Si_O_Si_bridges": 40, "oxygens_on_one_Si": 16, "O_O_bonds": 0}, "structure_from_the_learned_potentials": {"cell_angstrom": [10.5, 10.5, 29.0], "elements": "O O O O O O O O O Si O O Si Si O Si Si Si O O O O O O O Si O O O O O Si O O O O O O O O O O Si Si Si O Si O O O Si O O O Si Si O O Si Si Si O Si O Si Si O O Si O Si Si O Hf O O O O O O O Hf Hf O O O Hf Hf O Hf O O O Hf Hf O Hf O O O Hf O O O O O O Hf O O O O Hf O O Hf O Hf Hf O O O O Hf O Hf O O O O O Hf O Hf Hf O Hf Hf O Hf O Hf O O O O O O Nd Dy Dy Nd Dy O O Nd O O Dy O Nd O O O", "tags": "10010001001010111010110111011000110111100011001000000010111011111011000022212112122111212112221111111212121121222111112212211211122222122122212211111111111111111111", "positions_angstrom": [[0.594, 1.792, 9.981], [7.977, 2.748, 6.816], [0.426, 9.484, 7.399], [9.606, 5.716, 19.978], [2.584, 2.646, 5.689], [4.185, 0.449, 6.15], [9.515, 9.741, 5.212], [1.722, 5.333, 9.924], [2.039, 4.202, 7.715], [7.746, 1.691, 8.012], [7.38, 6.898, 12.429], [6.371, 1.012, 7.555], [1.994, 1.108, 9.483], [0.568, 9.525, 5.772], [5.845, 1.722, 11.522], [5.254, 4.902, 9.519], [1.788, 6.348, 11.213], [9.56, 9.828, 8.187], [6.547, 7.939, 9.89], [1.297, 8.131, 5.275], [8.319, 6.065, 10.19], [3.267, 1.575, 10.411], [8.597, 4.931, 5.575], [2.613, 2.166, 14.725], [7.45, 2.319, 9.464], [10.108, 1.992, 11.321], [0.085, 3.268, 6.187], [5.306, 2.014, 14.334], [5.676, 5.804, 10.84], [8.351, 9.051, 7.431], [9.152, 0.88, 8.017], [5.559, 10.349, 6.808], [2.182, 9.043, 12.393], [0.361, 6.68, 11.948], [2.138, 6.81, 7.451], [1.888, 10.057, 9.996], [9.664, 9.348, 9.723], [6.715, 10.381, 10.02], [2.847, 6.092, 12.441], [9.245, 4.48, 8.159], [2.243, 1.184, 7.841], [7.773, 6.522, 7.526], [3.93, 2.873, 14.204], [2.803, 9.037, 10.891], [9.147, 3.828, 6.651], [1.614, 5.299, 5.392], [4.401, 2.434, 11.181], [8.038, 7.598, 5.189], [1.598, 0.23, 5.439], [6.657, 4.666, 8.786], [1.607, 3.85, 6.197], [4.051, 5.562, 8.709], [10.165, 6.702, 6.555], [6.602, 9.758, 5.668], [7.164, 1.281, 10.669], [1.216, 6.734, 6.116], [9.78, 3.516, 11.597], [7.799, 1.179, 14.038], [5.656, 9.248, 9.602], [2.69, 1.112, 6.272], [6.868, 2.514, 14.237], [2.382, 7.597, 10.31], [7.019, 6.792, 10.888], [4.39, 9.275, 10.63], [1.218, 5.749, 17.659], [8.066, 5.465, 8.706], [4.71, 3.538, 10.081], [8.659, 1.09, 11.29], [8.619, 6.443, 6.153], [5.19, 9.317, 8.04], [2.451, 5.576, 8.463], [8.099, 9.102, 5.819], [5.632, 4.066, 21.993], [4.163, 7.567, 23.381], [2.867, 2.32, 23.756], [1.253, 6.802, 18.947], [5.309, 9.316, 23.806], [6.738, 5.762, 20.144], [7.819, 3.945, 17.909], [8.162, 4.068, 21.803], [9.601, 2.499, 19.722], [6.749, 5.816, 22.284], [1.498, 2.319, 22.281], [2.07, 2.202, 20.096], [10.413, 8.384, 17.421], [8.178, 5.876, 15.276], [1.5, 9.318, 22.278], [0.673, 2.588, 18.536], [0.06, 2.316, 23.807], [3.019, 0.391, 19.516], [5.514, 7.525, 17.468], [2.868, 9.321, 23.753], [2.866, 5.822, 23.754], [4.162, 0.566, 23.383], [8.31, 4.288, 19.77], [4.566, 1.46, 18.864], [1.164, 9.76, 16.767], [5.089, 3.808, 17.628], [1.725, 4.32, 18.3], [7.084, 9.424, 20.103], [9.055, 7.5, 16.048], [2.912, 7.568, 21.796], [4.642, 8.904, 19.816], [5.307, 5.816, 23.806], [1.56, 0.85, 18.008], [8.117, 5.819, 23.76], [6.885, 2.414, 19.988], [6.329, 2.236, 17.832], [0.382, 4.069, 21.994], [8.172, 0.98, 17.863], [0.383, 7.569, 21.993], [0.061, 9.318, 23.806], [9.413, 7.568, 23.386], [10.401, 7.785, 14.641], [7.351, 2.819, 15.81], [8.059, 0.369, 15.895], [4.209, 4.342, 14.854], [3.057, 7.83, 19.527], [4.161, 4.066, 23.384], [8.163, 0.568, 21.802], [9.758, 9.578, 19.82], [8.119, 2.32, 23.761], [8.164, 7.567, 21.802], [8.926, 4.216, 16.186], [2.93, 9.229, 17.936], [6.75, 2.318, 22.286], [6.063, 0.602, 16.576], [9.89, 3.912, 14.398], [3.966, 6.074, 19.098], [2.912, 0.568, 21.797], [5.634, 0.568, 21.994], [9.415, 0.566, 23.385], [0.384, 0.568, 21.99], [1.498, 5.82, 22.28], [6.314, 7.653, 19.29], [5.309, 2.317, 23.811], [6.75, 9.318, 22.283], [8.418, 0.453, 19.763], [5.636, 7.567, 21.993], [9.412, 4.067, 23.388], [8.118, 9.32, 23.759], [9.817, 7.649, 19.327], [2.91, 4.068, 21.799], [0.06, 5.818, 23.808], [7.054, 3.861, 13.346], [8.129, 7.504, 18.291], [0.311, 1.116, 12.518], [4.34, 7.175, 14.848], [4.707, 9.249, 16.153], [9.064, 5.122, 12.827], [4.382, 5.718, 16.733], [5.145, 5.721, 13.252], [0.497, 2.038, 14.572], [3.867, 3.14, 12.542], [10.186, 0.275, 15.725], [10.288, 9.267, 11.819], [2.413, 9.317, 15.333], [10.374, 2.852, 16.731], [2.06, 7.448, 14.223], [2.224, 6.257, 16.493], [4.076, 3.805, 19.7], [1.831, 9.314, 20.251], [10.179, 5.701, 17.08], [7.741, 8.963, 15.675]]}, "structure_after_r2SCAN": {"cell_angstrom": [10.5, 10.5, 29.0], "elements": "O O O O O O O O O Si O O Si Si O Si Si Si O O O O O O O Si O O O O O Si O O O O O O O O O O Si Si Si O Si O O O Si O O O Si Si O O Si Si Si O Si O Si Si O O Si O Si Si O Hf O O O O O O O Hf Hf O O O Hf Hf O Hf O O O Hf Hf O Hf O O O Hf O O O O O O Hf O O O O Hf O O Hf O Hf Hf O O O O Hf O Hf O O O O O Hf O Hf Hf O Hf Hf O Hf O Hf O O O O O O Nd Dy Dy Nd Dy O O Nd O O Dy O Nd O O O", "tags": "10010001001010111010110111011000110111100011001000000010111011111011000022212112122111212112221111111212121121222111112212211211122222122122212211111111111111111111", "positions_angstrom": [[0.585, 1.831, 9.902], [7.977, 2.748, 6.816], [0.426, 9.484, 7.399], [9.871, 6.07, 19.717], [2.584, 2.646, 5.689], [4.185, 0.449, 6.15], [9.515, 9.741, 5.212], [1.736, 5.365, 9.929], [2.039, 4.202, 7.715], [7.746, 1.691, 8.012], [7.321, 7.008, 12.365], [6.371, 1.012, 7.555], [1.991, 1.143, 9.467], [0.568, 9.525, 5.772], [5.847, 1.724, 11.507], [5.252, 4.893, 9.497], [1.831, 6.436, 11.165], [9.56, 9.828, 8.187], [6.533, 7.934, 9.798], [1.297, 8.131, 5.275], [8.311, 6.067, 10.194], [3.236, 1.607, 10.442], [8.597, 4.931, 5.575], [2.76, 2.333, 14.722], [7.446, 2.334, 9.455], [10.104, 2.042, 11.234], [0.085, 3.268, 6.187], [5.434, 2.264, 14.286], [5.669, 5.818, 10.8], [8.351, 9.051, 7.431], [9.152, 0.88, 8.017], [5.559, 10.349, 6.808], [2.244, 9.122, 12.303], [0.387, 6.789, 11.842], [2.138, 6.81, 7.451], [1.896, 10.085, 9.935], [9.677, 9.355, 9.721], [6.762, 10.383, 10.01], [2.897, 6.216, 12.395], [9.245, 4.48, 8.159], [2.243, 1.184, 7.841], [7.773, 6.522, 7.526], [4.037, 3.077, 14.15], [2.845, 9.091, 10.801], [9.147, 3.828, 6.651], [1.614, 5.299, 5.392], [4.414, 2.458, 11.154], [8.038, 7.598, 5.189], [1.598, 0.23, 5.439], [6.657, 4.666, 8.786], [1.607, 3.85, 6.197], [4.051, 5.562, 8.709], [10.165, 6.702, 6.555], [6.602, 9.758, 5.668], [7.181, 1.292, 10.661], [1.216, 6.734, 6.116], [9.758, 3.567, 11.465], [7.887, 1.432, 13.859], [5.686, 9.277, 9.581], [2.69, 1.112, 6.272], [6.982, 2.771, 14.098], [2.472, 7.636, 10.236], [6.996, 6.831, 10.829], [4.432, 9.353, 10.61], [1.459, 6.08, 17.45], [8.066, 5.465, 8.706], [4.732, 3.499, 10.001], [8.686, 1.107, 11.253], [8.619, 6.443, 6.153], [5.19, 9.317, 8.04], [2.451, 5.576, 8.463], [8.099, 9.102, 5.819], [5.906, 4.432, 21.724], [4.436, 7.933, 23.111], [3.141, 2.686, 23.486], [1.515, 7.14, 18.728], [5.583, 9.682, 23.537], [7.018, 6.134, 19.882], [8.052, 4.299, 17.668], [8.436, 4.434, 21.534], [9.875, 2.85, 19.475], [7.023, 6.182, 22.015], [1.772, 2.686, 22.011], [2.339, 2.576, 19.838], [10.706, 8.684, 17.157], [8.46, 6.181, 15.03], [1.773, 9.684, 22.009], [0.932, 2.926, 18.285], [0.334, 2.682, 23.538], [3.265, 0.742, 19.262], [5.752, 7.859, 17.252], [3.142, 9.687, 23.484], [3.14, 6.189, 23.485], [4.436, 0.932, 23.114], [8.566, 4.655, 19.51], [4.795, 1.85, 18.652], [1.413, 10.102, 16.528], [5.357, 4.158, 17.423], [2.003, 4.655, 18.072], [7.373, 9.789, 19.84], [9.278, 7.823, 15.817], [3.186, 7.934, 21.527], [4.924, 9.234, 19.571], [5.581, 6.182, 23.536], [1.79, 1.181, 17.783], [8.391, 6.185, 23.49], [7.152, 2.764, 19.748], [6.555, 2.554, 17.632], [0.656, 4.435, 21.725], [8.414, 1.331, 17.628], [0.657, 7.935, 21.724], [0.335, 9.684, 23.537], [9.687, 7.934, 23.117], [10.58, 8.197, 14.373], [7.559, 3.106, 15.622], [8.245, 0.652, 15.694], [4.289, 4.569, 14.75], [3.336, 8.175, 19.277], [4.435, 4.432, 23.115], [8.436, 0.934, 21.532], [10.048, 9.945, 19.546], [8.393, 2.686, 23.491], [8.438, 7.933, 21.532], [9.157, 4.524, 15.965], [3.216, 9.588, 17.686], [7.024, 2.684, 22.016], [6.284, 0.849, 16.424], [10.021, 4.132, 14.16], [4.173, 6.385, 18.862], [3.186, 0.935, 21.528], [5.908, 0.934, 21.724], [9.689, 0.933, 23.115], [0.658, 0.934, 21.72], [1.772, 6.186, 22.011], [6.606, 8.023, 19.041], [5.583, 2.683, 23.541], [7.024, 9.684, 22.014], [8.713, 0.818, 19.51], [5.91, 7.933, 21.723], [9.686, 4.434, 23.118], [8.392, 9.687, 23.489], [10.097, 8.009, 19.082], [3.184, 4.434, 21.53], [0.334, 6.184, 23.539], [7.088, 4.103, 13.181], [8.41, 7.87, 18.024], [0.37, 1.209, 12.423], [4.561, 7.44, 14.66], [4.934, 9.522, 15.922], [9.108, 5.28, 12.606], [4.611, 6.04, 16.562], [5.193, 5.871, 13.132], [0.658, 2.302, 14.364], [3.921, 3.26, 12.48], [10.378, 0.588, 15.538], [10.391, 9.358, 11.831], [2.667, 9.611, 15.123], [10.624, 3.187, 16.499], [2.256, 7.691, 14.121], [2.449, 6.59, 16.276], [4.247, 4.123, 19.429], [2.1, 9.663, 19.981], [10.43, 6.008, 16.857], [7.944, 9.248, 15.44]]}, "notes_on_the_results": {"known_limit": "Where our DFT code holds a lanthanide's 4f shell in the core, it uses pslibrary's PAW files with an added f projector. That projector was set by agreement with VASP, so a repeat in VASP isn't wholly independent. "}, "run_times": ["melt and quench of 2 cells with the learned potential PET-MAD, 64 runs (164 atoms): 3,372 to 6,911 s each on 4 vCPUs (AMD EPYC).", "r²SCAN relaxation in our DFT code, 128 runs (164 atoms): 130 to 1,704 s each on 16 vCPUs (AMD EPYC, Intel Xeon).", "HSE06 single point in our DFT code, 4 runs (164 atoms): 450 to 790 s each on 16 vCPUs (AMD EPYC)."]}